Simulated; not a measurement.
{"formula": "K2HgF6", "space_group": "P-3m1", "property": "electric field gradients and quadrupole couplings", "method": {"name": "r²SCAN", "program": "dft", "known_error": "These runs use the DFT code's usual PAW data, as the ground state did."}, "notes": ["The gradients are for atoms at rest. Vzz is the tensor's principal value of largest size. A coupling is the size of eQVzz/h, for the isotope's tabulated quadrupole moment Q (Stone, IAEA, INDC(NDS)-0833, 2021).", "Spin–orbit coupling is left out, which can move the gradients at and beside Hg. In our tests it moved some heavy elements' by next to nothing, and Bi's in Bi₂Se₃ by over half.", "We haven't compared a gradient at Hg with measurement, so the known error doesn't cover it.", "The gradients are those of the magnetic state, whose order, uneven filling of the orbitals or slight distortion can give a site a gradient or an asymmetry that the structure's symmetry forbids. Where it makes a site's atoms differ, the largest is given. An NQR line leaves out the hyperfine field of that order, which would split it.", "The remaining notes are on the crystal's structure and ground state.", "r²SCAN can choose the wrong magnetic order, or give one to a crystal that really has none."], "caution": "The crystal's structure or ground state is in some doubt; see the notes after the results.", "values": {"sites": {"K": {"Vzz_1e21_V_per_m2": -1.0, "asymmetry": 0.01, "isotope": "39K", "quadrupole_coupling_size_MHz": 1.46, "highest_NQR_line_MHz": 0.731}, "Hg": {"Vzz_1e21_V_per_m2": 6.75, "asymmetry": 0.02, "Vzz_axis": "along c", "isotope": "201Hg", "quadrupole_coupling_size_MHz": 63.2, "highest_NQR_line_MHz": 31.6}, "F": {"Vzz_1e21_V_per_m2": 20.8, "asymmetry": 0.05}}}, "structure": {"cell": {"a": 5.957, "c": 4.547}, "sites": [["K", "2d", "1/3", "2/3", 0.2759], ["Hg", "1a", 0, 0, 0], ["F", "6i", 0.1725, 0.8275, 0.7649]], "relaxed_in": "r²SCAN", "starting_structure": "a guess, made by putting other elements into another crystal's structure, and relaxing or resizing it with learned potentials"}, "ground_state": {"method": "r²SCAN", "program": "dft", "energy_above_hull_meV_per_atom": 0, "magnetic_order": "antiferromagnetic"}, "notes_on_the_results": {"notes": ["The remaining notes are on the crystal's structure and ground state.", "Learned potentials relaxed some other structures of this formula and put them higher, and DFT didn't calculate them, so one may still be lower.", "At its size, the gap in r²SCAN is typically 20 to 40% too narrow, by our tests, and can be under half the real one."]}, "run_times": {"this_property": ["r²SCAN single point with electric field gradients (18 atoms, 192 k-points, spin-polarised): 50 s on 4 vCPUs (Intel Xeon)."]}}